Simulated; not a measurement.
{"formula": "Na6Ni3MnSb2O12", "space_group": "P2", "property": "magnetic ground state among collinear orders", "method": {"name": "r²SCAN+U (U = 2.4 eV on Ni and 1.7 eV on Mn)", "program": "dft", "known_error": "On oxides and halides with a U in our tests, it told rightly whether a magnet has a net moment or is an antiferromagnet in 158 of 184, missed measured ordered moments by 0.3 μB on average, and gave an order to 10 of 11 that really have none. Its competing phases and elements may have used any of our builds. Put on one zero, their energies agreed within 0.13 meV per atom in nine of ten, but about one magnetic run in fifty ended in another state."}, "notes": ["The moments are spins alone, and a site's is that within a sphere whose radius is about 0.4 of its atom's shortest bond.", "A label such as Ni1 counts that element's sites, in the structure's order.", "The values with spin–orbit coupling rest on a further run, with no atom moved and the spins started along c. All the others leave it out.", "In our tests on oxides, the gap in r²SCAN with a U missed measured ones by 0.5 eV on average, and was about as often too wide as too narrow."], "caution": "Some of these results are doubtful; see the notes after them.", "structure": {"cell": {"a": 5.354, "b": 9.271, "c": 5.627, "beta": 108.5}, "sites": [["Na", "1a", 0, 0, 0], ["Na", "1a", 0, 0.3206, 0], ["Na", "1a", 0, 0.649, 0], ["Na", "1c", 0.5, 0.1487, 0], ["Na", "1c", 0.5, 0.4955, 0], ["Na", "1c", 0.5, 0.8271, 0], ["Ni", "1b", 0, 0.1576, 0.5], ["Ni", "1b", 0, 0.4888, 0.5], ["Ni", "1d", 0.5, 0.9911, 0.5], ["Mn", "1d", 0.5, 0.6575, 0.5], ["Sb", "1b", 0, 0.8269, 0.5], ["Sb", "1d", 0.5, 0.3208, 0.5], ["O", "2e", 0.2186, 0.6672, 0.709], ["O", "2e", 0.2286, 0.9843, 0.7039], ["O", "2e", 0.2423, 0.8295, 0.2919], ["O", "2e", 0.2514, 0.3231, 0.7035], ["O", "2e", 0.2694, 0.4759, 0.2916], ["O", "2e", 0.2734, 0.1634, 0.296]], "relaxed_in": "r²SCAN+U (U = 2.4 eV on Ni and 1.7 eV on Mn)", "starting_structure": "a calculated one from the Materials Project"}, "values": {"magnetic_order": "ferrimagnetic", "kind_of_order_is_decided_in_this_method": false, "net_moment_μB_per_formula_unit": 3.0, "magnetisation_T": 0.13, "site_moments_μB": {"Ni1": -1.7, "Ni2": 1.71, "Ni3": -1.69, "Mn": 4.25, "O1": 0.07, "O2": -0.08, "O5": 0.07, "O6": -0.08}, "with_spin_orbit": {"sizes_of_spin_moments_μB": {"Ni": 1.7, "Mn": 4.24}, "net_spin_moment_μB_per_formula_unit": 3.0}, "without_it_on_the_same_k_points": {"sizes_of_spin_moments_μB": {"Ni": 1.7, "Mn": 4.25}, "net_spin_moment_μB_per_formula_unit": 3.0}, "list_of_orders": [{"order": "the ground state's order (spins opposed in all of the Ni1–Ni2 pairs at 3.07 Å, all of the Mn–Ni3 pairs at 3.09 Å and none of the Ni1–Ni3 pairs at 5.63 Å)", "energy_meV_per_magnetic_atom": -1.4}, {"order": "spins opposed in all of the Ni1–Ni2 pairs at 3.07 Å, all of the Mn–Ni3 pairs at 3.09 Å and all of the Ni1–Ni3 pairs at 5.63 Å", "energy_meV_per_magnetic_atom": -1.3}, {"order": "spins opposed in all of the Ni1–Ni2 pairs at 3.07 Å, none of the Mn–Ni3 pairs at 3.09 Å and all of the Ni1–Ni3 pairs at 5.63 Å", "energy_meV_per_magnetic_atom": -0.8}, {"order": "parallel spins", "energy_meV_per_magnetic_atom": 0}, {"order": "Mn opposed to Ni (spins opposed in none of the Ni1–Ni2 pairs at 3.07 Å, all of the Mn–Ni3 pairs at 3.09 Å and none of the Ni1–Ni3 pairs at 5.63 Å)", "energy_meV_per_magnetic_atom": 2.2}]}, "ground_state": {"method": "r²SCAN+U", "program": "dft", "energy_above_hull_meV_per_atom": 4}, "notes_on_the_results": {"notes": ["By their coarse meshes of k-points, the list's energies can be several meV off.", "The magnetic order is undecided, since the lowest states are too close to rank with confidence. One of them has opposed spins and no net moment, and the values are for another. Spins are opposed in all of the Ni1–Ni2 pairs at 3.07 Å and in none of the Ni1–Ni3 pairs at 3.09 Å.", "This is the lowest state found from 33 collinear starts. The list's distances and energies, per Ni or Mn atom, are from rougher runs with fewer k-points, on the structure relaxed from parallel spins. With the full k-points, and relaxed only where that promised a gain, this state lies 1.4 meV per Ni or Mn atom below parallel spins. Relaxing this order promised next to no gain, so its structure is the one to which the parallel start relaxed. In the rougher runs, an opposed order at −1.3 meV per Ni or Mn atom has a gap in r²SCAN+U that is 0.12 eV wider than parallel spins'. The list leaves out further states, from −0.8 up."]}}